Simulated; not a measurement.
{"fragment": "RhCl3", "formula": "RhCl3", "covered_by": "CH3*, 12 in the cell, or 7.6 a nm²", "face": "MnP-type RhSi(011)", "about": "Part of a network of reactions for the thermal atomic layer deposition of RhSi on itself. The slab was cut from the crystal at rev-vdW-DF2's lattice (a = 5.570, b = 3.107, c = 6.393 Å), and is 7.0 Å thick, with its lowest 50% of atoms held and Si outermost. In rev-vdW-DF2 it had the lowest surface energy of 38 endings of 9 low-index faces that aren't polar, each in its smallest cell, at chemical potentials midway between those of the film's equilibria with its two neighbouring solids. In rev-vdW-DF2's tests of this slab with Cl, CO and an adatom, a finer k-mesh than the energies' moved an energy of adsorption by up to 0.02 eV (1.2%), and more held layers by 0.05 eV (3.8%), where the percentages are of those energies' mean size. The film is taken to be this form of the crystal, though it may grow in another, or be amorphous.", "method": "Plane-wave PAW DFT in our DFT code. rev-vdW-DF2 made the structures and vibrations, from starts that learned potentials proposed, and r²SCAN+rVV10, optB88-vdW and RPBE are single points on those structures. optB88-vdW is close kin to rev-vdW-DF2, so their agreement shows little. RPBE has no dispersion, so it binds large fragments too weakly, to the slab and to each other. A star marks what is adsorbed. Energies are electronic, with no zero-point energy unless they say so. PET-MAD ran with D3 dispersion. The slab is Rh48Si48, with its lowest 48 atoms held, in a cell of 1.58 nm² by 25 Å, with a dipole correction. Its k-mesh is 2×2 shifted for structures and 2×2 shifted for energies, which are extrapolated from a Gaussian smearing of 0.2 eV. Each energy had a search for lower electronic states. rev-vdW-DF2's also tested for a magnet, and the other methods have spin only where it found one. In a bond or a structure the slab's atoms are marked (s) and the layer's (l), and z is from the slab's highest atom under the layer alone. Atoms count as bonded within 1.22 times the sum of their covalent radii plus 0.1 Å, and hollows of different stacking aren't told apart. Wavenumbers are with the slab held still, so by the reduced mass the stretch of a bond to one of its atoms is too low, by up to about half where that atom is much the lighter. The layer is held still too, so the stretch of a heavy atom's bond to one of its light atoms can be several times too low. The layer's copies are spectators, and whatever the equation names is added to them. Every structure has that same count, which stay whole on the slab but are arranged anew, and its energy is taken against the layer alone, as its own search arranged it, which needn't be the lowest way. What is added can squeeze the spectators into the rest of a small cell, which can cost more than on a wide face at this coverage. Only a metal atom that is added, bare or in a complex, may bond to spectators, and not if one of its ligands is their like. Any other bond to one counts as another species, and so as another step. Whether such a layer would form, or last at a process's temperature, isn't tested here.", "the_layer_alone_in_rev-vdW-DF2": {"copies_by_their_bonds": {"C to 1 Si": 8, "C to 1 Rh": 4}}, "known_errors": ["Against 9 binding energies of H, O and small molecules on Ru, Rh and Ir, derived from measurements, the mean absolute error was 0.33 eV (29% of the mean size) in rev-vdW-DF2, 0.49 (43%) in r²SCAN+rVV10, 0.33 (29%) in optB88-vdW and 0.29 (25%) in RPBE. In rev-vdW-DF2, all of them were too strong. RPBE's error is mostly that of NH₃ and two alkanes, which it binds too weakly or not at all. In rev-vdW-DF2, 7 differences between them of over 0.2 eV (0.61 on average) were 25% off, and 100% had the right sign. So rev-vdW-DF2 missed our pass mark (0.2 eV and 25%, with differences under 50% off and 85% right in sign). Trends between faces are barely tested. No measured case had a halogen, a precursor or a large ligand, or was on Mo or a compound.", "In all 26 whole reactions that were checked against tabulated enthalpies (of metal halides, carbonyls and RuO₄), all four methods put the way from the gaseous precursor to the film too far uphill, by a mean 1.6 to 1.9 eV a molecule (47% to 57% of the mean size). Their spread doesn't show this error, and how it's shared among the steps is unknown.", "That check is of clean faces. Among spectators only two values were checked, water's binding among O on Ru and CO's barrier to burning among O on Rh (with 0.44 of a layer, against the measured 0.5), and the mean absolute error was 0.18 eV (20% of the mean size) in rev-vdW-DF2, 0.33 (37%) in r²SCAN+rVV10, 0.18 (21%) in optB88-vdW and 0.27 (30%) in RPBE. These are too few for a pass.", "A lower arrangement may exist. A fragment that is no step's reactant has seldom had such a start.", "Of 161 random states and tops on covered faces, a search twice as long from another seed found one lower by over 0.1 eV for 29 (18%), by 1.12 eV at most, and only a higher one for 25. It found one for 1 of the 2 that had none.", "In 14 random cases with no spin in the narrower cells, VASP's r²SCAN+rVV10 gave the saddles' heights over their two ends within 0.008 eV of this program's on average (1.0% of their mean size), and 0.04 eV at worst."], "search": "The learned potential PET-MAD relaxed 56 starts, and then 32 changes to the lowest. The starts brought the free molecule down onto the layer or into a hole in it, or took its poses from the clean face, so a lower form may lie behind a barrier. Some were set aside, as it broke up (4 starts); a spectator rose out of contact with the slab (2 starts). Another learned potential relaxed the lowest again. DFT relaxed 7 of the proposed structures.", "reaction": "RhCl3(g) → RhCl3*", "its_energy_eV": {"covered": {"rev-vdW-DF2": -2.55, "r²SCAN+rVV10": -2.67, "optB88-vdW": -2.36, "RPBE": 0.16, "range": "2.83 eV, 146% of their mean size (0.31 eV without RPBE)", "signs": "differ, but only by RPBE's"}, "clean": {"rev-vdW-DF2": -4.79, "r²SCAN+rVV10": -4.97, "optB88-vdW": -4.83, "RPBE": -3.38}}, "rise_from_the_clean_face_eV": {"rev-vdW-DF2": 2.24, "r²SCAN+rVV10": 2.29, "optB88-vdW": 2.47, "RPBE": 3.54, "range": "1.30 eV, 49% of their mean size (0.23 eV without RPBE)", "signs": "agree"}, "entrance": "PET-MAD pressed the molecule through the layer onto the slab and lifted it off in several ways, and DFT relaxed only the highest point of the lowest one or two, with the height of its centre held and springs that keep its bonds from stretching far, which can raise it. A point whose layer then moved by over 0.8 Å is passed over, so the easiest way in may be lower. It lay 4.7 Å from the slab, and at -0.78 eV against the free molecule in rev-vdW-DF2. So no clear barrier over the gas was seen, but the potential may hide one further in. The layer moved by up to 0.3 Å in that relaxation, so a point further in may lie higher.", "in_rev-vdW-DF2": {"bonded": "Rh to 2 Rh and 2 Si; Cl to 1 Rh (×2)", "bonded_on_the_clean_face": "Rh to 2 Rh and 2 Si; Cl to 1 Rh (×2); Cl to 1 Si", "bonds_to_the_slab_Å": {"Rh1–Si(s)": [2.29, 2.51], "Rh1–Rh(s)": [2.8, 3.04], "Cl2–Rh(s)": [2.64], "Cl4–Rh(s)": [2.71]}, "own_bonds_Å": {"Rh1–Cl2": 2.35, "Rh1–Cl3": 2.33, "Rh1–Cl4": 2.4}, "bader_charge_e": -1.29, "bader_charges_e": {"Rh1": 0.07, "Cl2": -0.43, "Cl3": -0.48, "Cl4": -0.45}, "work_function_eV": {"the_layer_alone": 4.35, "with_it": 5.04}, "wavenumbers_cm-1": "40 61 90 106 107 145 152 170 194 261 292 315", "to_the_nearest_spectators_Å": ["Cl2–H(l) 2.36", "Cl4–H(l) 2.53", "Cl4–H(l) 2.65"], "structure_Å": "Rh1 0.00 0.00 1.37; Cl2 -1.98 1.26 1.46; Cl3 -0.70 -1.09 3.30; Cl4 2.17 -0.98 1.65; Rh(s) -0.51 0.79 -1.26; Rh(s) 1.49 -1.25 -0.96; Si(s) 1.59 1.11 -0.23; Si(s) -0.77 -1.45 -0.23; Rh(s) -3.21 1.81 -0.81; H(l) -3.43 -0.60 1.38; H(l) 1.47 -3.37 1.20; H(l) 3.46 -3.25 2.11"}, "doubts": ["Some of these results are doubtful; see the notes after them."], "notes_on_the_results": {"doubts": ["In rev-vdW-DF2 1 of 5 starts of RhCl3* on the clean face didn't stay as they were. The lowest of those became RhCl2* + Cl*, 0.15 eV below the given state, which may be short-lived.", "On PET-MAD 79 of 112 starts of RhCl3* on the clean face broke up, so it may split as it lands. Its state is only the lowest that stayed whole."]}, "run_times": ["a search for a fragment's layers with the learned potential PET-MAD (176 atoms): 6,219 s on 16 vCPUs (AMD EPYC).", "anneals by molecular dynamics, and relaxations with a learned potential, and not DFT (144 atoms): 70 s on one shared H100.", "relaxations with a learned potential, and not DFT, 2 runs (144 to 148 atoms): 1 to 3 s each on one shared H100.", "rev-vdW-DF2 relaxation of a slab in our DFT code, 12 runs (144 to 148 atoms): 134 to 851 s each on 16 vCPUs (AMD EPYC, Intel Xeon).", "rev-vdW-DF2 single point on a slab in our DFT code, with a search for lower electronic states, 7 runs (144 to 148 atoms): 41 to 626 s each on 16 vCPUs (AMD EPYC, Intel Xeon).", "a search for a fragment's poses with the learned potential PET-MAD (100 atoms): 780 s on 16 vCPUs (AMD EPYC).", "a search for a fragment's poses among spectators with the learned potential PET-MAD (148 atoms): 1,122 s on 16 vCPUs (AMD EPYC).", "r²SCAN+rVV10 single point on a slab in our DFT code, with a search for lower electronic states, 4 runs (144 to 148 atoms): 160 to 1,675 s each on 16 vCPUs (AMD EPYC, Intel Xeon).", "optB88-vdW single point on a slab in our DFT code, with a search for lower electronic states, 4 runs (144 to 148 atoms): 42 to 543 s each on 16 vCPUs (AMD EPYC, Intel Xeon).", "RPBE single point on a slab in our DFT code, with a search for lower electronic states, 4 runs (144 to 148 atoms): 32 to 490 s each on 16 vCPUs (AMD EPYC, Intel Xeon).", "rev-vdW-DF2 force constants of an adsorbate by finite differences in our DFT code (148 atoms): 497 s on 16 vCPUs (AMD EPYC).", "rev-vdW-DF2 relaxation with a molecule's height held in our DFT code, with the learned potential PET-MAD choosing the steps, 2 runs (148 atoms): 635 to 1,583 s each on 16 vCPUs (AMD EPYC, Intel Xeon)."]}